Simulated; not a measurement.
{"formula": "Li6FeF8", "space_group": "Immm", "property": "effective masses", "method": {"name": "r²SCAN+U without spin–orbit coupling or phonons, as the bare bands' conductivity masses, averaged over each edge's carriers at 300 K", "program": "The DFT code and BoltzTraP2 26.3.1"}, "notes": ["A carrier's mass is the harmonic mean over directions.", "The distance to the next band is the least at one k-point, among the states within 0.1 eV of the edge.", "The masses are averaged over magnetic domains.", "The moments are held in their order, which a real crystal may have lost at 300 K. Another order, even of nearly the same energy, can halve or double a heavy mass.", "Values are capped at 50 mₑ. A heavier mass is only rough, and the interpolation's noise can make it far too light.", "These masses can depend strongly on the U, and with the same U two codes differed by a quarter in one of our tests. Real carriers in such a crystal may hop as small polarons, which are left out.", "The remaining notes are on the crystal's structure and ground state.", "In our tests on five chlorides and bromides, the gap in r²SCAN with a U was up to 1.5 eV too narrow. We have tested no fluoride, whose gap may be several eV too narrow.", "r²SCAN+U can choose the wrong magnetic order, or give one to a crystal that really has none.", "With a U, an order of the d orbitals can distort a crystal far more than it really does."], "caution": "Some of these results are doubtful; see the notes after them.", "structure": {"cell": {"a": 5.764, "b": 5.806, "c": 8.244}, "sites": [["Li", "2a", 0, 0, 0], ["Li", "2c", 0.5, 0.5, 0], ["Li", "8k", 0.25, 0.25, 0.25], ["Fe", "2b", 0, 0.5, 0.5], ["F", "4i", 0, 0, 0.2476], ["F", "4j", 0.5, 0, 0.2479], ["F", "8n", 0.2573, 0.2485, 0]], "relaxed_in": "r²SCAN+U (U = 2.5 eV on Fe)", "starting_structure": "a guess, made by putting other elements into a known structure and scaling its cell"}, "values": {"electron_mass_mₑ": "over 50", "electron_masses_by_direction_mₑ": {"along c": "over 50", "along a": "over 50", "along b": "over 50"}, "electron_density_of_states_mass_mₑ": 39, "effective_density_of_conduction_states_at_300_K_per_cm3": 6e+21, "distance_to_the_next_conduction_band_of_its_spin_eV": 0.1, "hole_mass_mₑ": "over 50", "hole_masses_by_direction_mₑ": {"along c": "over 50", "along b": "over 50", "along a": "over 50"}, "hole_density_of_states_mass_mₑ": 25, "effective_density_of_valence_states_at_300_K_per_cm3": 3.2e+21, "distance_to_the_next_valence_band_of_its_spin_eV": 1.39}, "ground_state": {"method": "r²SCAN+U", "program": "dft", "energy_above_hull_meV_per_atom": 66, "magnetic_order": "antiferromagnetic"}, "notes_on_the_results": {"notes": ["Electrons: 1200 mₑ along c, 4000 along a and 4500 along b, with a harmonic mean of 2300. Their density-of-states mass, with all bands and valleys, is 38.6 mₑ. At the edge's own wavevector, the next band of its spin lies 0.14 eV higher. Among the states within 0.1 eV of the edge, that vertical distance falls to about 0.10 eV.", "Holes: 83 mₑ along c, 170 along b and 170 along a, with a harmonic mean of 130. Their density-of-states mass, with all bands and valleys, is 25.2 mₑ. At the edge's own wavevector, the next band of its spin lies 1.61 eV lower. Among the states within 0.1 eV of the edge, that vertical distance falls to about 1.39 eV.", "The magnetic cell is twice as large as the crystal's primitive cell. That folds the bands, so the next band can be the same one, brought from another wavevector.", "The remaining notes are on the crystal's structure and ground state.", "The crystal's structure is within 0.1 Å of space group Fm-3m.", "The crystal's relaxation began in space group Fm-3m with 15 atoms in the primitive cell, and didn't keep that symmetry."], "on_the_method": {"known_error": "We have no test on magnets or on bands as narrow as its electrons' and holes', whose masses depend strongly on the functional and the U, and whose real carriers often hop as small polarons."}}, "run_times": {"this_property": ["r²SCAN+U single point with band energies, 5 runs (30 atoms, 192 k-points, spin-polarised): from 27 s (bands at 24 k-points) to 3.2 min (bands at 320 k-points) on 16 vCPUs (Intel Xeon), summing to 7.0 min.", "BoltzTraP2, band interpolation and Boltzmann transport (30 atoms, 6 bands, 57 irreducible k-points): 3 s on 4 vCPUs (AMD EPYC).", "Together these used 1.9 vCPU-hours."]}}